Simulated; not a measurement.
{"title": "Selective deposition: H₂ [hydrogen] on what Ru(dmbd)(CO)₃ [tricarbonyl(2,3-dimethylbutadiene)ruthenium] leaves on amorphous HfO₂ with 6.7 OH per nm²", "notation": "A star marks what is bound to the surface. ·H marks a molecule or ligand that has taken up a hydrogen. dmbd is 2,3-dimethylbutadiene and CO is carbonyl. Where an atom is called the face's, it may be the fragment's.", "series": [{"series": "Selective deposition: H₂ [hydrogen] on what Ru(dmbd)(CO)₃ [tricarbonyl(2,3-dimethylbutadiene)ruthenium] leaves on each surface", "what_changes": "the surface"}, {"series": "Selective deposition: H₂ [hydrogen] on what each precursor leaves on amorphous HfO₂ with 6.7 OH per nm²", "what_changes": "the precursor"}, {"series": "Selective deposition: each co-reactant on what Ru(dmbd)(CO)₃ [tricarbonyl(2,3-dimethylbutadiene)ruthenium] leaves on amorphous HfO₂ with 6.7 OH per nm²", "what_changes": "the co-reactant"}], "method": {"slab": "The slab was cut from a glass that the learned potential PET-MAD-S 1.6 quenched from the melt, and that r²SCAN+rVV10 relaxed to zero stress. Its lower part is held, and carries three split water molecules. That potential placed the water, and annealed the slab, and r²SCAN+rVV10 then chose among several forms. It carries the product of the fastest first reaction that was found, Ru(dmbd)(CO)₃ → Ru(dmbd)(CO)₂* + CO. For this record DFT relaxed all but the 49 held atoms of the slab's 126 (Hf₂₈RuC₈H₂₄O₆₅), in a periodic cell of 11.05 by 10.82 Å at 92° (1.19 nm²) that is 30 Å high.", "dft": "Plane-wave PAW DFT, with a cutoff of 540 eV (around which the plane waves fade out), the Γ point alone, Gaussian smearing of 0.01 eV and a dipole correction. Each gas is one molecule in a box, at the same cutoff. Structures were converged on r²SCAN+rVV10's own forces, to 0.03 eV/Å unless a doubt says otherwise, by our optimiser, in which a learned potential only chooses the next point. Each energy is then a single point with a search for lower electronic states, magnetic ones included. The values in HSE06-D3(BJ), optB88-vdW, rev-vdW-DF2 and ωB97M-V are such single points on r²SCAN+rVV10's structures, and not those methods' own minima or saddles.", "search_for_poses": "The bound state is the lowest unreacted one that the searches for reactions met, so only places near the reacting sites were tried.", "search_for_reactions": "The sorts of reaction were chosen by rule, from the molecule's groups and the face's sites. Each was searched with the potential PET-MAD (PET-MAD-S 1.6, learned from r²SCAN without spin), with D3(BJ) added, from many docked starts at a few sites of each kind, by climbing from half-made bonds and by driving them. A second search with a learned potential proposed further paths. DFT followed the likeliest paths of the likeliest sorts, going by their tops and by how firmly their products are held. A product is its own path's, where one was joined, and a lower one may lie at another site. A saddle has a negative curvature in DFT, and was followed down on both sides. No barrier was searched for between the gas, the bound state and a path's own start. A lower path, or another reaction altogether, may exist.", "warnings": "The optimiser's points go through the program's interface for dynamics, which can warn of a trajectory's energy whenever the search jumps to an unrelated structure. A real change of electronic state at a given structure shows against its single point, and is then listed as a doubt.", "states": "All of these are r²SCAN+rVV10's, unless a key names another method. An atom's number is its place in the cell, and a bonded neighbour is any atom within about 1.3 times the sum of the covalent radii, which at a saddle can be a mere contact. Energies count from the surface before the step, with any arriving gas far away. An imaginary wavenumber is from DFT's curvature along a direction that the optimiser's model gave, so its size is a lower limit. A slab's gap and edges are those of the whole thin slab at its k-points, surface states and underside included, so they aren't the material's own. Where a molecule has no bound empty level, its LUMO is a state of its box. The dipole is the whole cell's, and is positive where its positive end is on top. Lists of vibrations hold the other atoms still, and so can give a smaller imaginary one. Positions are those of the molecule and the atoms that hold it, with the vacuum along +z."}, "known_errors": ["This method's transition states missed our check against measurements: r²SCAN+rVV10 put 18 of 19, mostly of small molecules on silicon and metals, lower against the gas than experiments do, and was off by 0.38 eV on average (76% of their mean size, or 3.7 decades in a rate at 250 °C), and rev-vdW-DF2 by 0.30 eV (59%). A second check judged r²SCAN+rVV10's mean errors by pass marks that we fixed beforehand. Its measurements are mostly of small molecules, and its desorptions mostly of weakly bound ones, near 200 K. The 55 free-energy barriers to desorption from metals were 22% off, mostly too high, which passes, but is no better than guessing one value for all (rev-vdW-DF2 was 30% off, mostly too low, and misses). Without Au and Ag r²SCAN+rVV10's error is 32%, which would miss. The 31 on bare oxides and graphite were 18% off, which passes (rev-vdW-DF2 was 29% off, and misses). The 20 prefactors of desorption were 1.5 decades off, mostly too high, which only just passes, but is no better than guessing one value for all. The 16 free-energy barriers to a first reaction on metals were 26% off, mostly too low, which misses (rev-vdW-DF2 was 26% off, mostly too low, and misses). The 14 free-energy barriers to a layer's decomposition on metals were 51% off, mostly too high, which misses, and is no better than guessing one value for all (rev-vdW-DF2 was 50% off, and misses). The worst was four times too high, in a perfect layer that left its fragments no free site, and 3 more layers gave no value. The 10 chances that a precursor reacts at a collision were 4.2 decades off, too high in 8, which misses, and is no better than guessing one value for all (rev-vdW-DF2 was 4.0 decades off, too high in 8, and misses). About half of those references are our estimates from the dose that saturates a face, whereas the calculation is for its best site. The 12 chances that H₂ or CH₄ reacts at a collision with a metal were 1.6 decades off, too high in 12, which passes (rev-vdW-DF2 was 1.0 decades off, too high in 10, and passes). The 43 full layers' densities were 27% off, which misses. On metals the outcome was right for 42 of 43 molecules that react on heating, and 18 of 27 that leave whole, which misses. Another 5 of its slowest cases hadn't ended. No rate was checked for a precursor of Mo, Ru or Hf, on a native oxide, or for any precursor on a layer.", "In r²SCAN+rVV10, 39 bound states moved by 0.02 eV on average (1% of the binding), and by 0.2 eV at most. The tops of 34 fastest reactions moved by 0.11 eV (11% of the barrier): four were lower by 0.1 to 0.5 eV, and three were higher, the worst by 0.8 and 1.2 eV. Once a slower reaction's top fell by 0.5 eV, which made it the fastest. Both searches share their potentials and their rules for sites, so they can miss the same path.", "Outside the rates, energies are electronic ones, extrapolated to no smearing, with no zero-point, thermal or entropy terms and no spin–orbit coupling. They hold for this slab and coverage, and the slab's size wasn't varied for this case.", "The face is one ideal slab, without steps, defects or impurities other than any that its description names, and it carries one such molecule in each cell.", "These are calculated steps on ideal slabs, and no forecast of whether or where a film grows, even where the methods agree. A rule that we built on such steps called 22 of 50 published cases of selective deposition rightly (44%), where always saying “no selectivity” gets 25."], "doubts": ["This is one patch of 1.2 nm² of one glass, whose sites differ from each other and from other patches'.", "The fragment is taken as given. By r²SCAN+rVV10 at 250 °C and 10 Pa it forms at 10^-8.7 s⁻¹ for each site. That first reaction has doubts of its own."], "binding": {"value": {"quantity": "adsorption energy, which is negative where it binds. With its sign turned it's the barrier to desorption, if none lies in the way of adsorption", "eV": {"r²SCAN+rVV10": -0.13, "HSE06-D3(BJ)": -0.13, "optB88-vdW": -0.14, "rev-vdW-DF2": -0.1, "ωB97M-V": -0.12}, "agreement": "The slab's 5 methods with dispersion agree on the sign, and span 0.04 eV, or 31% of r²SCAN+rVV10's value."}, "held_by": "no bond or hydrogen bond, going by distances", "shortest_distances_Å": {"its H to the face's Hf": 2.85}, "states": {"the surface alone": {"bonded_neighbours_Å": {"Hf71": "O56 2.02, O100 2.03, O80 2.05, O70 2.12, O67 2.20, O61 2.25"}, "bader_charges_e": {"Hf71": 2.71}, "gap_eV": {"r²SCAN+rVV10": 3.65, "HSE06-D3(BJ)": 4.54}, "band_edges_from_the_vacuum_eV": {"r²SCAN+rVV10": {"highest_filled": -5.4, "lowest_empty": -1.75}, "HSE06-D3(BJ)": {"highest_filled": -5.87, "lowest_empty": -1.34}}, "dipole_e_Å": 0.6}, "the free molecule": {"bonded_neighbours_Å": {"H127": "H128 0.74", "H128": "H127 0.74"}, "bader_charges_e": {"H127": 0.0, "H128": 0.0}, "homo_lumo_gap_eV": {"r²SCAN+rVV10": 10.91, "HSE06-D3(BJ)": 11.49}}, "the bound molecule": {"bonded_neighbours_Å": {"Hf71": "O56 2.02, O100 2.03, O80 2.05, O70 2.12, O67 2.19, O61 2.26", "H127": "H128 0.75", "H128": "H127 0.75"}, "bader_charges_e": {"Hf71": 2.71, "H127": -0.01, "H128": 0.01, "sum over the atoms from the gas": 0.0}, "gap_eV": {"r²SCAN+rVV10": 3.62, "HSE06-D3(BJ)": 4.5}, "dipole_e_Å": 0.62}}, "vibrations": {"method": "r²SCAN+rVV10, harmonic, with imaginary wavenumbers written as negative", "moving_atoms": "H2", "zero_point_energy_less_the_reactants_eV": 0.08, "wavenumbers_per_cm": [4331, 494, 266, 227, 206, 146]}, "positions_Å": "O56 7.06 -3.92 13.47; O61 8.58 -6.12 14.80; O67 8.25 -2.04 14.85; O70 6.19 -5.49 15.85; Hf71 7.72 -4.11 15.37; O80 9.76 -3.98 15.60; O100 6.80 -3.07 16.85; H127 8.38 -5.03 17.99; H128 8.46 -5.71 17.68"}, "reactions": [{"sort": "displacement of the whole fragment from the face", "equation": "Ru(dmbd)(CO)₂* + H₂ → Ru(dmbd)(CO)₂(H₂), which leaves the face", "reacting_bonds": {"where_the_path's_search_began": "at the grafted Ru", "bonds_to_form": ["Ru106–H128"], "bonds_to_break": ["Ru106–O77"], "pairs_that_the_search_drew_together": ["Ru106–H127"], "bonds_free_to_break_or_stay": ["H127–H128"]}, "outcome": "One saddle was found on the path. DFT relaxed another start at this site to a minimum with the by-product still adsorbed, and that gives the products on the surface. No way to it was joined.", "values": [{"quantity": "barrier, from the bound molecule to the highest saddle", "eV": {"r²SCAN+rVV10": 0.77, "HSE06-D3(BJ)": 0.68, "optB88-vdW": 0.65, "rev-vdW-DF2": 0.64, "ωB97M-V": 0.73}, "agreement": "The slab's 5 methods with dispersion span 0.13 eV, or 17% of r²SCAN+rVV10's value."}, {"quantity": "energy of the highest saddle, from the reactants apart", "eV": {"r²SCAN+rVV10": 0.64, "HSE06-D3(BJ)": 0.55, "optB88-vdW": 0.51, "rev-vdW-DF2": 0.55, "ωB97M-V": 0.6}, "agreement": "The slab's 5 methods with dispersion agree on the sign, and span 0.13 eV, or 20% of r²SCAN+rVV10's value."}, {"quantity": "reaction energy with all the products on the surface, from the reactants apart", "eV": {"r²SCAN+rVV10": -0.06, "HSE06-D3(BJ)": -0.3, "optB88-vdW": -0.1, "rev-vdW-DF2": -0.11, "ωB97M-V": -0.26}, "agreement": "The slab's 5 methods with dispersion agree on the sign, and span 0.24 eV, about a value near zero."}, {"quantity": "reaction energy with the by-product in the gas, from the reactants apart", "eV": {"r²SCAN+rVV10": 0.95, "HSE06-D3(BJ)": 0.93, "optB88-vdW": 1.0, "rev-vdW-DF2": 0.68, "ωB97M-V": 0.87}, "agreement": "The slab's 5 methods with dispersion agree on the sign, and span 0.32 eV, or 34% of r²SCAN+rVV10's value."}, {"quantity": "desorption energy of the by-product, which includes the surface's relaxation afterwards, with no barrier searched for", "eV": {"r²SCAN+rVV10": 1.01, "HSE06-D3(BJ)": 1.23, "optB88-vdW": 1.11, "rev-vdW-DF2": 0.79, "ωB97M-V": 1.13}, "agreement": "The slab's 5 methods with dispersion agree on the sign, and span 0.44 eV, or 44% of r²SCAN+rVV10's value."}], "states": [{"state": "the path's start", "is": "a minimum", "energy_eV": -0.08, "lengths_Å": {"Ru106–H128": 6.43, "Ru106–O77": 2.22, "Ru106–H127": 6.28, "H127–H128": 0.75}}, {"state": "the saddle", "is": "a saddle", "energy_eV": 0.64, "lengths_Å": {"Ru106–H128": 2.78, "Ru106–O77": 3.14, "Ru106–H127": 2.27, "H127–H128": 0.76}, "angles_deg": {"O77–Ru106–H128": 55, "H127–H128–Ru106": 42}, "imaginary_wavenumber_per_cm": 46, "bonded_neighbours_Å": {"O77": "H105 0.98, Hf73 2.11, Hf74 2.27", "Ru106": "C125 1.87, C123 1.88, C112 2.10, C110 2.19, C107 2.24, C108 2.24", "H127": "H128 0.76", "H128": "H127 0.76"}, "bader_charges_e": {"O77": -1.33, "Ru106": 0.77, "H127": -0.09, "H128": 0.08}, "gap_eV": {"r²SCAN+rVV10": 2.68, "HSE06-D3(BJ)": 3.55}, "dipole_e_Å": 0.72}, {"state": "the path's end", "is": "a minimum", "energy_eV": 0.09, "lengths_Å": {"Ru106–H128": 1.8, "Ru106–O77": 4.08, "Ru106–H127": 1.79, "H127–H128": 0.85}, "bonded_neighbours_Å": {"O77": "H105 0.97, Hf73 2.11, Hf74 2.22", "Ru106": "H127 1.79, H128 1.80, C125 1.88, C123 1.89, C112 2.14, C110 2.20, C107 2.21, C108 2.22", "H127": "H128 0.85, Ru106 1.79", "H128": "H127 0.85, Ru106 1.80"}, "bader_charges_e": {"O77": -1.33, "Ru106": 0.8, "H127": -0.01, "H128": 0.02}, "gap_eV": {"r²SCAN+rVV10": 3.89, "HSE06-D3(BJ)": 4.94}, "dipole_e_Å": 0.73}, {"state": "the surface after the step", "is": "a minimum", "bonded_neighbours_Å": {"O77": "H105 0.98, Hf73 2.09, Hf74 2.26"}, "bader_charges_e": {"O77": -1.33}, "gap_eV": {"r²SCAN+rVV10": 4.28, "HSE06-D3(BJ)": 5.31}, "band_edges_from_the_vacuum_eV": {"r²SCAN+rVV10": {"highest_filled": -5.68, "lowest_empty": -1.4}, "HSE06-D3(BJ)": {"highest_filled": -6.38, "lowest_empty": -1.07}}, "dipole_e_Å": 0.44}, {"state": "the leaving gas", "is": "a molecule of RuC₈H₁₂O₂", "lengths_Å": {"Ru106–H128": 1.77, "Ru106–H127": 1.76, "H127–H128": 0.87}, "bonded_neighbours_Å": {"Ru106": "H127 1.76, H128 1.77, C123 1.89, C125 1.91, C112 2.15, C110 2.19, C107 2.21, C108 2.22", "H127": "H128 0.87, Ru106 1.76", "H128": "H127 0.87, Ru106 1.77"}, "bader_charges_e": {"Ru106": 0.77, "H127": -0.03, "H128": -0.01}, "homo_lumo_gap_eV": {"r²SCAN+rVV10": 4.29, "HSE06-D3(BJ)": 5.13}}, {"state": "the products together on the surface", "bonded_neighbours_Å": {"O77": "H105 0.98, Hf73 2.10, Hf74 2.25", "Ru106": "H127 1.77, H128 1.78, C123 1.89, C125 1.91, C112 2.14, C110 2.20, C107 2.21, C108 2.23", "H127": "H128 0.86, Ru106 1.77", "H128": "H127 0.86, Ru106 1.78"}, "bader_charges_e": {"O77": -1.34, "Ru106": 0.77, "H127": -0.04, "H128": 0.01}, "gap_eV": {"r²SCAN+rVV10": 4.17, "HSE06-D3(BJ)": 4.99}, "dipole_e_Å": 0.35}], "vibrations_at_its_top": {"method": "r²SCAN+rVV10, harmonic, with imaginary wavenumbers written as negative", "moving_atoms": "C8H14O4Ru", "zero_point_energy_less_the_reactants_eV": 0.07, "wavenumbers_per_cm": [4022, 3603, 3538, 3185, 3162, 3133, 3116, 3101, 3091, 3084, 3082, 3021, 3011, 2031, 1962, 1510, 1506, 1493, 1487, 1469, 1466, 1438, 1406, 1397, 1350, 1270, 1203, 1052, 1038, 1024, 1015, 1003, 998, 923, 919, 889, 861, 844, 764, 733, 728, 703, 625, 594, 581, 577, 559, 540, 523, 515, 508, 491, 480, 473, 459, 455, 431, 408, 403, 350, 338, 326, 321, 255, 233, 196, 185, 150, 142, 131, 126, 113, 97, 86, 70, 54, 43, 35, 32, 23, -81]}, "positions_Å": {"the saddle": "Hf73 7.62 10.96 15.15; Hf74 4.61 12.15 16.08; O77 6.20 10.64 16.68; H105 6.07 9.69 16.88; Ru106 8.41 11.56 18.70; C107 6.48 11.68 19.82; C108 7.22 10.57 20.32; C109 6.63 9.20 20.21; C110 8.56 10.79 20.74; C111 9.46 9.70 21.25; C112 9.02 12.16 20.62; H113 5.52 11.46 19.36; H114 6.52 12.64 20.33; H115 5.91 9.15 19.39; H116 7.37 8.42 20.05; H117 6.09 8.97 21.14; H118 9.30 8.75 20.75; H119 9.30 9.55 22.32; H120 10.50 9.99 21.12; H121 10.08 12.32 20.79; H122 8.40 12.98 20.97; C123 10.22 11.37 18.22; O124 11.36 11.31 18.07; C125 8.16 13.22 17.87; O126 8.05 14.35 17.64; H127 8.69 9.45 17.90; H128 8.12 8.97 17.72", "the surface after the step": "Hf73 7.61 10.95 15.14; Hf74 4.63 12.14 16.09; O77 6.25 10.70 16.71; H105 6.16 9.77 17.00"}}, {"sort": "transfer of its hydrogen to the fragment's dmbd", "equation": "Ru(dmbd)(CO)₂* + H₂ → RuH(CO)₂(dmbd·H)*, and then RuC₈H₁₂O₂ leaves to the gas", "outcome": "All the structures that it had calculated, on any proposed path, were then linked to their near neighbours. The top that is given is the highest structure on the lowest such chain from the whole molecule to a product of this sort, perhaps at another site. That product lies at about -0.1 eV in r²SCAN+rVV10, but the products that are given are the first search's. Any doubts or notes on a saddle or a path are the first search's. The by-product was then taken away and the rest relaxed by DFT, with no saddle for its leaving searched for.", "doubts": ["Its top is the highest structure on the lowest way through all that DFT's search calculated, and may be no true saddle.", "Some of these results are doubtful; see the notes after them."], "values": [{"quantity": "barrier, from the bound molecule to the approximate top", "eV": {"r²SCAN+rVV10": 0.77, "HSE06-D3(BJ)": 0.68, "optB88-vdW": 0.65, "rev-vdW-DF2": 0.64, "ωB97M-V": 0.73}, "agreement": "The slab's 5 methods with dispersion span 0.13 eV, or 17% of r²SCAN+rVV10's value."}, {"quantity": "energy of the approximate top, from the reactants apart", "eV": {"r²SCAN+rVV10": 0.64, "HSE06-D3(BJ)": 0.55, "optB88-vdW": 0.51, "rev-vdW-DF2": 0.55, "ωB97M-V": 0.6}, "agreement": "The slab's 5 methods with dispersion agree on the sign, and span 0.13 eV, or 20% of r²SCAN+rVV10's value."}, {"quantity": "reaction energy with all the products on the surface, from the reactants apart", "eV": {"r²SCAN+rVV10": -0.58, "HSE06-D3(BJ)": -0.61, "optB88-vdW": -0.49, "rev-vdW-DF2": -0.46, "ωB97M-V": -0.62}, "agreement": "The slab's 5 methods with dispersion agree on the sign, and span 0.16 eV, or 28% of r²SCAN+rVV10's value."}, {"quantity": "reaction energy with the by-product in the gas, from the reactants apart", "eV": {"r²SCAN+rVV10": 0.77, "HSE06-D3(BJ)": 0.74, "optB88-vdW": 0.87, "rev-vdW-DF2": 0.56, "ωB97M-V": 0.72}, "agreement": "The slab's 5 methods with dispersion agree on the sign, and span 0.31 eV, or 40% of r²SCAN+rVV10's value."}, {"quantity": "desorption energy of the by-product, which includes the surface's relaxation afterwards, with no barrier searched for", "eV": {"r²SCAN+rVV10": 1.35, "HSE06-D3(BJ)": 1.36, "optB88-vdW": 1.36, "rev-vdW-DF2": 1.02, "ωB97M-V": 1.34}, "agreement": "The slab's 5 methods with dispersion agree on the sign, and span 0.34 eV, or 25% of r²SCAN+rVV10's value."}], "states": [{"state": "the approximate top", "lengths_Å": {"Ru106–H128": 2.78, "Ru106–O77": 3.14, "Ru106–H127": 2.27, "H127–H128": 0.76}, "bonded_neighbours_Å": {"O77": "H105 0.98, Hf73 2.11, Hf74 2.27", "Ru106": "C125 1.87, C123 1.88, C112 2.10, C110 2.19, C107 2.24, C108 2.24", "H127": "H128 0.76", "H128": "H127 0.76"}, "bader_charges_e": {"O77": -1.33, "Ru106": 0.77, "H127": -0.09, "H128": 0.08}, "gap_eV": {"r²SCAN+rVV10": 2.68, "HSE06-D3(BJ)": 3.55}, "dipole_e_Å": 0.72}, {"state": "the surface after the step", "is": "a minimum", "energy_eV": -0.58, "lengths_Å": {"H128–C112": 1.09, "Ru106–H127": 1.56, "H127–H128": 2.59, "Ru106–C112": 3.14}, "bonded_neighbours_Å": {"Ru106": "H127 1.56, C123 1.88, C125 1.88, C108 2.25, C107 2.27, C110 2.30, O77 2.35", "C112": "H122 1.09, H128 1.09, H121 1.10, C110 1.51", "H127": "Ru106 1.56", "H128": "C112 1.09"}, "bader_charges_e": {"Ru106": 0.75, "C112": 0.06, "H127": -0.11, "H128": 0.0, "sum over the atoms from the gas": -0.11}, "gap_eV": {"r²SCAN+rVV10": 3.52, "HSE06-D3(BJ)": 4.45}, "band_edges_from_the_vacuum_eV": {"r²SCAN+rVV10": {"highest_filled": -5.42, "lowest_empty": -1.9}, "HSE06-D3(BJ)": {"highest_filled": -5.97, "lowest_empty": -1.52}}, "dipole_e_Å": 0.68}, {"state": "the product without its by-product", "gap_eV": {"r²SCAN+rVV10": 4.28, "HSE06-D3(BJ)": 5.31}, "dipole_e_Å": 0.44}], "notes_on_the_results": {"doubts": ["A stretch of that way, between two like minima, has no located saddle, and a higher one may lie there.", "Its by-product was taken away and the rest relaxed. A short scan of any bond that held it met nothing harder than the reaction itself, but no saddle was searched for, so the rate is an upper limit."]}}, {"sort": "displacement of the fragment's CO", "equation": "Ru(dmbd)(CO)₂* + H₂ → Ru(dmbd)(CO)(H₂)* + CO", "reacting_bonds": {"where_the_path's_search_began": "at the grafted Ru", "bonds_to_form": ["Ru106–H128"], "bonds_to_break": ["Ru106–C123"], "pairs_that_the_search_drew_together": ["Ru106–H127"], "bonds_free_to_break_or_stay": ["H127–H128"]}, "outcome": "One saddle was found on the path.", "values": [{"quantity": "barrier, from the bound molecule to the highest saddle", "eV": {"r²SCAN+rVV10": 1.89, "HSE06-D3(BJ)": 1.77, "optB88-vdW": 1.77, "rev-vdW-DF2": 1.83, "ωB97M-V": 1.62}, "agreement": "The slab's 5 methods with dispersion span 0.27 eV, or 14% of r²SCAN+rVV10's value."}, {"quantity": "energy of the highest saddle, from the reactants apart", "eV": {"r²SCAN+rVV10": 1.76, "HSE06-D3(BJ)": 1.64, "optB88-vdW": 1.64, "rev-vdW-DF2": 1.73, "ωB97M-V": 1.49}, "agreement": "The slab's 5 methods with dispersion agree on the sign, and span 0.27 eV, or 15% of r²SCAN+rVV10's value."}, {"quantity": "reaction energy with all the products on the surface, from the reactants apart", "eV": {"r²SCAN+rVV10": 1.12, "HSE06-D3(BJ)": 0.88, "optB88-vdW": 1.09, "rev-vdW-DF2": 1.12, "ωB97M-V": 0.71}, "agreement": "The slab's 5 methods with dispersion agree on the sign, and span 0.41 eV, or 37% of r²SCAN+rVV10's value."}, {"quantity": "reaction energy with the by-product in the gas, from the reactants apart", "eV": {"r²SCAN+rVV10": 1.39, "HSE06-D3(BJ)": 1.2, "optB88-vdW": 1.4, "rev-vdW-DF2": 1.36, "ωB97M-V": 0.98}, "agreement": "The slab's 5 methods with dispersion agree on the sign, and span 0.42 eV, or 30% of r²SCAN+rVV10's value."}, {"quantity": "desorption energy of the by-product, which includes the surface's relaxation afterwards, with no barrier searched for", "eV": {"r²SCAN+rVV10": 0.27, "HSE06-D3(BJ)": 0.32, "optB88-vdW": 0.32, "rev-vdW-DF2": 0.24, "ωB97M-V": 0.27}, "agreement": "The slab's 5 methods with dispersion agree on the sign, and span 0.08 eV, or 30% of r²SCAN+rVV10's value."}], "states": [{"state": "the saddle", "is": "a saddle", "energy_eV": 1.76, "lengths_Å": {"Ru106–H128": 2.39, "Ru106–C123": 2.78, "Ru106–H127": 2.52, "H127–H128": 0.76}, "angles_deg": {"C123–Ru106–H128": 57, "H127–H128–Ru106": 91}, "imaginary_wavenumber_per_cm": 213, "bonded_neighbours_Å": {"Ru106": "C125 1.83, C107 2.08, C112 2.13, C108 2.21, C110 2.23, O77 2.25", "C123": "O124 1.14", "H127": "H128 0.76", "H128": "H127 0.76"}, "bader_charges_e": {"Ru106": 0.72, "C123": 1.15, "H127": 0.05, "H128": -0.06}, "gap_eV": {"r²SCAN+rVV10": 2.42, "HSE06-D3(BJ)": 3.45}, "dipole_e_Å": 0.59}, {"state": "the path's end", "is": "a minimum", "energy_eV": 1.12, "lengths_Å": {"Ru106–H128": 1.74, "Ru106–C123": 4.62, "Ru106–H127": 1.76, "H127–H128": 0.87}, "bonded_neighbours_Å": {"Ru106": "H128 1.74, H127 1.76, C125 1.86, C112 2.13, C107 2.15, C110 2.20, C108 2.22, O77 2.22", "C123": "O124 1.12", "H127": "H128 0.87, Ru106 1.76", "H128": "H127 0.87, Ru106 1.74"}, "bader_charges_e": {"Ru106": 0.71, "C123": 1.21, "H127": -0.04, "H128": 0.01}, "gap_eV": {"r²SCAN+rVV10": 3.7, "HSE06-D3(BJ)": 4.67}, "dipole_e_Å": 0.57}, {"state": "the surface after the step", "is": "a minimum", "lengths_Å": {"Ru106–H128": 1.74, "Ru106–H127": 1.76, "H127–H128": 0.87}, "bonded_neighbours_Å": {"Ru106": "H128 1.74, H127 1.76, C125 1.86, C112 2.13, C107 2.15, C110 2.20, C108 2.22, O77 2.22", "H127": "H128 0.87, Ru106 1.76", "H128": "H127 0.87, Ru106 1.74"}, "bader_charges_e": {"Ru106": 0.71, "H127": -0.04, "H128": 0.02}, "gap_eV": {"r²SCAN+rVV10": 3.77, "HSE06-D3(BJ)": 4.7}, "band_edges_from_the_vacuum_eV": {"r²SCAN+rVV10": {"highest_filled": -5.44, "lowest_empty": -1.67}, "HSE06-D3(BJ)": {"highest_filled": -5.94, "lowest_empty": -1.24}}, "dipole_e_Å": 0.57}]}], "rates": {"about": "Rates are by transition-state theory, from each named method's energies on r²SCAN+rVV10's structures, with a value for each temperature. The spread is the range of the methods' logarithms. rev-vdW-DF2 and optB88-vdW are close kin, so their agreement shows little. Gases are ideal, with their translation, rigid rotation, symmetry number and spin. Calculated vibrations are r²SCAN+rVV10's harmonic ones, of the whole molecule and of the surface's light atoms that it engages. A small imaginary one counts as real, and any under 50 cm⁻¹ is raised to that. Estimated vibrations come from a rule of ours, which turns a gas's rigid motions into soft vibrations and is fitted to calculated ones, so their prefactors are only typical ones. On 919 calculated states, most of them outside that fit, it misses the free energy's thermal part by 12% on average (about 13-fold in a rate at 280 °C), and by far more with bulky ligands, so it's shifted to match a like calculated state where there is one. Every site is taken to cover 0.2 nm², to match the calculated one, to ignore its neighbours and to trap each molecule that strikes it while it's empty. Desorption follows from that by detailed balance. “At once” marks a constant over kT/h, about 10¹³ s⁻¹, where this theory fails and no spread is given. A reaction's rate is how fast an unreacted site is converted for good, if that were its only reaction. A product can fall back until its by-product leaves, or until a further step uses it up, which is assumed to take a second. Only the time that a site spends unreacted is counted, so a rate can exceed that step's. The rate includes the wait for a molecule, so it can't exceed the collisions, and methods that all reach that limit may still differ on the barrier. Tunnelling, other conformers and a weakly bound molecule's free gliding are left out, so the spread isn't the whole error. These are single steps on an ideal face, and not rates of growth.", "celsius": [150, 250, 350, 450], "log10_collisions_with_a_site_per_second": [5.3, 5.2, 5.2, 5.1], "the_whole_molecule": {"vibrations": "calculated", "entropy_of_adsorption_J_per_mol_K_at_250_C_and_1_bar": -88, "desorption": {"log10_rate_constant_per_second": {"r²SCAN+rVV10": ["at once", "at once", "at once", "at once"], "rev-vdW-DF2": ["at once", "at once", "at once", "at once"], "optB88-vdW": ["at once", "at once", "at once", "at once"], "HSE06-D3(BJ)": ["at once", "at once", "at once", "at once"], "ωB97M-V": ["at once", "at once", "at once", "at once"]}}, "log10_share_of_sites_taken_if_it_did_not_react": {"r²SCAN+rVV10": [-7.9, -8.1, -8.1, -8.2], "rev-vdW-DF2": [-8.3, -8.3, -8.4, -8.4], "optB88-vdW": [-7.8, -8.0, -8.1, -8.1], "HSE06-D3(BJ)": [-7.9, -8.0, -8.1, -8.2], "ωB97M-V": [-8.0, -8.1, -8.2, -8.2], "spread": [0.5, 0.3, 0.3, 0.3]}}, "reactions": [{"equation": "Ru(dmbd)(CO)₂* + H₂ → Ru(dmbd)(CO)₂(H₂), which leaves the face", "vibrations": "calculated", "over_its_transition_state_from_the_bound_molecule": {"log10_prefactor_per_second_at_250_C": 12.8, "arrhenius_activation_energy_eV_at_250_C": {"r²SCAN+rVV10": 0.76, "rev-vdW-DF2": 0.64, "optB88-vdW": 0.64, "HSE06-D3(BJ)": 0.67, "ωB97M-V": 0.72}, "log10_rate_constant_per_second": {"r²SCAN+rVV10": [3.7, 5.5, 6.7, 7.5], "rev-vdW-DF2": [5.2, 6.7, 7.7, 8.4], "optB88-vdW": [5.2, 6.6, 7.6, 8.4], "HSE06-D3(BJ)": [4.9, 6.4, 7.4, 8.2], "ωB97M-V": [4.2, 5.9, 7.0, 7.8], "spread": [1.5, 1.2, 1.0, 0.9]}}, "log10_reverse_rate_constant_per_second": {"r²SCAN+rVV10": [5.3, 6.9, 7.9], "rev-vdW-DF2": [5.8, 7.3, 8.3, 9.0], "optB88-vdW": [6.3, 7.7, 8.6, 9.3], "HSE06-D3(BJ)": [3.5, 5.4, 6.7, 7.7], "ωB97M-V": [3.3, 5.3, 6.6, 7.6]}, "desorption_of_its_by_product": {"log10_prefactor_per_second_at_250_C": 17.8, "arrhenius_activation_energy_eV_at_250_C": {"r²SCAN+rVV10": 0.9, "rev-vdW-DF2": 0.68, "optB88-vdW": 1.0, "HSE06-D3(BJ)": 1.12, "ωB97M-V": 1.03}, "log10_rate_constant_per_second": {"r²SCAN+rVV10": [7.0, 9.1, 10.5, 11.5], "rev-vdW-DF2": [9.7, 11.2, 12.3, 13.0], "optB88-vdW": [5.9, 8.2, 9.7, 10.8], "HSE06-D3(BJ)": [4.4, 7.0, 9.9], "ωB97M-V": [5.5, 7.9, 9.5, 10.6]}}, "log10_chance_that_a_colliding_molecule_reacts_before_it_leaves": {"r²SCAN+rVV10": [-9.5, -7.8, -6.7, -5.8], "rev-vdW-DF2": [-8.3, -6.9, -5.9, -5.1], "optB88-vdW": [-8.5, -6.7, -5.7, -4.9], "HSE06-D3(BJ)": [-8.4, -6.9, -5.9, -5.1], "ωB97M-V": [-9.0, -7.4, -6.4, -5.6], "spread": [1.2, 1.1, 1.0, 0.9]}, "log10_rate_per_site_per_second_if_it_were_the_only_reaction": {"r²SCAN+rVV10": [-4.2, -2.6, -1.5, -0.7], "rev-vdW-DF2": [-3.1, -1.7, -0.7, 0.0], "optB88-vdW": [-3.2, -1.5, -0.5, 0.2], "HSE06-D3(BJ)": [-3.1, -1.7, -0.7, 0.0], "ωB97M-V": [-3.7, -2.2, -1.2, -0.4], "spread": [1.1, 1.1, 1.0, 0.9]}}, {"equation": "Ru(dmbd)(CO)₂* + H₂ → RuH(CO)₂(dmbd·H)*, and then RuC₈H₁₂O₂ leaves to the gas", "note": "An approximate top stands in for its transition state, so its rate is rough.", "vibrations": "calculated", "over_its_transition_state_from_the_bound_molecule": {"log10_prefactor_per_second_at_250_C": 12.8, "log10_rate_constant_per_second": {"r²SCAN+rVV10": [3.7, 5.5, 6.7, 7.5], "rev-vdW-DF2": [5.2, 6.7, 7.7, 8.4], "optB88-vdW": [5.2, 6.6, 7.6, 8.4], "HSE06-D3(BJ)": [4.9, 6.4, 7.4, 8.2], "ωB97M-V": [4.2, 5.9, 7.0, 7.8], "spread": [1.5, 1.2, 1.0, 0.9]}}, "log10_rate_per_site_per_second_if_it_were_the_only_reaction": {"r²SCAN+rVV10": [-4.2, -2.6, -1.5, -0.7], "rev-vdW-DF2": [-3.1, -1.7, -0.7, 0.0], "optB88-vdW": [-2.8, -1.4, -0.5, 0.2], "HSE06-D3(BJ)": [-3.0, -1.7, -0.7, 0.0], "ωB97M-V": [-3.7, -2.2, -1.2, -0.4], "spread": [1.4, 1.2, 1.0, 0.9]}}, {"equation": "Ru(dmbd)(CO)₂* + H₂ → Ru(dmbd)(CO)(H₂)* + CO", "vibrations": "calculated and estimated", "over_its_transition_state_from_the_bound_molecule": {"log10_prefactor_per_second_at_250_C": 13.1, "log10_rate_constant_per_second": {"r²SCAN+rVV10": [-9.3, -5.0, -2.1, 0.0], "rev-vdW-DF2": [-8.6, -4.5, -1.6, 0.4], "optB88-vdW": [-7.9, -3.9, -1.2, 0.8], "HSE06-D3(BJ)": [-7.8, -3.8, -1.1, 0.8], "ωB97M-V": [-6.1, -2.4, 0.1, 1.9], "spread": [3.2, 2.6, 2.2, 1.9]}}, "log10_rate_per_site_per_second_if_it_were_the_only_reaction": {"r²SCAN+rVV10": [-17.2, -13.1, -10.3, -8.2], "rev-vdW-DF2": [-16.9, -12.8, -8.0], "optB88-vdW": [-15.7, -11.9, -9.2, -7.3], "HSE06-D3(BJ)": [-15.7, -11.9, -9.2, -7.3], "ωB97M-V": [-14.0, -10.5, -8.1, -6.3]}}]}, "run_times": ["r²SCAN+rVV10 relaxation, with the learned potential PET-MAD choosing the steps, 17 runs (105 to 128 atoms): 67 to 297 s each on 16 vCPUs (AMD EPYC, Intel Xeon).", "r²SCAN+rVV10 single point, with a search for lower electronic states, 24 runs (105 to 128 atoms): 87 to 736 s each on 16 vCPUs (AMD EPYC, Intel Xeon).", "r²SCAN+rVV10 relaxation of a molecule in the DFT code, with the learned potential PET-MAD choosing the steps, 4 runs (2 to 23 atoms): 11 to 113 s each on 8 vCPUs (AMD EPYC, Intel Xeon).", "r²SCAN+rVV10 single point of a molecule in the DFT code, with a search for lower electronic states, 4 runs (2 to 23 atoms): 14 to 103 s each on 8 vCPUs (AMD EPYC, Intel Xeon).", "search for the step's paths with the learned potential PET-MAD and D3(BJ), 3 runs (128 atoms): 2,421 to 3,263 s each on 32 vCPUs (AMD EPYC, Intel Xeon).", "first guesses at the step's saddles with the learned potential PET-MAD and D3(BJ), 3 runs (128 atoms): 338 to 353 s each on 16 vCPUs (Intel Xeon).", "searches for saddles and their ends with a learned potential, and not DFT, 9 runs (128 atoms): 33 to 628 s each on one shared H100.", "turning groups about their bonds, with no energies, 3 runs: 2 to 3 s each on 4 vCPUs (Intel Xeon).", "checks of the proposed structures with the learned potential PET-MAD and D3(BJ), 3 runs (128 atoms): 315 to 418 s each on 8 vCPUs (AMD EPYC, Intel Xeon).", "r²SCAN+rVV10 search for saddles and their ends in the DFT code, with the learned potential PET-MAD choosing the steps, 3 runs (128 atoms): 983 to 4,998 s each on 32 vCPUs (AMD EPYC, Intel Xeon).", "search for the lowest product with the learned potential PET-MAD and D3(BJ) (128 atoms): 423 s on 16 vCPUs (AMD EPYC).", "r²SCAN+rVV10 search near a path's top in the DFT code, with the learned potential PET-MAD choosing the steps (128 atoms): 459 s on 16 vCPUs (AMD EPYC).", "rev-vdW-DF2 single point, with a search for lower electronic states, 6 runs (105 to 128 atoms): 50 to 219 s each on 16 vCPUs (AMD EPYC, Intel Xeon).", "optB88-vdW single point, with a search for lower electronic states, 6 runs (105 to 128 atoms): 50 to 115 s each on 16 vCPUs (AMD EPYC, Intel Xeon).", "HSE06-D3(BJ) single point, with a search for lower electronic states, 6 runs (105 to 128 atoms): 413 to 1,762 s each on 16 vCPUs (AMD EPYC, Intel Xeon).", "ωB97M-V single point, with a search for lower electronic states, 6 runs (105 to 128 atoms): 1,349 to 2,970 s each on 16 vCPUs (AMD EPYC, Intel Xeon).", "anneals by molecular dynamics, and relaxations with a learned potential, and not DFT, 3 runs (105 to 128 atoms): 46 to 64 s each on one shared H100.", "rev-vdW-DF2 single point of a molecule in the DFT code, with a search for lower electronic states, 4 runs (2 to 23 atoms): 10 to 69 s each on 8 vCPUs (AMD EPYC, Intel Xeon).", "optB88-vdW single point of a molecule in the DFT code, with a search for lower electronic states, 4 runs (2 to 23 atoms): 10 to 70 s each on 8 vCPUs (AMD EPYC, Intel Xeon).", "HSE06-D3(BJ) single point of a molecule in the DFT code, with a search for lower electronic states, 2 runs (2 atoms): 9 to 11 s each on 8 vCPUs (AMD EPYC).", "ωB97M-V single point of a molecule in the DFT code, with a search for lower electronic states, 2 runs (2 atoms): 25 to 26 s each on 8 vCPUs (AMD EPYC).", "rev-vdW-DF2 single points on 4 structures in the DFT code, with a search for lower electronic states, 2 runs (128 atoms): 204 to 241 s each on 16 vCPUs (AMD EPYC).", "optB88-vdW single points on 4 structures in the DFT code, with a search for lower electronic states, 2 runs (128 atoms): 175 to 200 s each on 16 vCPUs (AMD EPYC).", "HSE06-D3(BJ) single points on 4 structures in the DFT code, with a search for lower electronic states, 2 runs (128 atoms): 1,673 to 1,826 s each on 16 vCPUs (AMD EPYC).", "ωB97M-V single points on 4 structures in the DFT code, with a search for lower electronic states, 2 runs (128 atoms): 5,493 to 6,239 s each on 16 vCPUs (AMD EPYC).", "HSE06-D3(BJ) single point of a molecule in the DFT code, with a search for lower electronic states, 2 runs (23 atoms): 37 to 67 s each on 16 vCPUs (AMD EPYC, Intel Xeon).", "ωB97M-V single point of a molecule in the DFT code, with a search for lower electronic states, 2 runs (23 atoms): 90 to 130 s each on 16 vCPUs (AMD EPYC).", "r²SCAN+rVV10 force constants by finite differences in the DFT code, 35 runs (105 to 128 atoms): 152 to 2,211 s each on 16 vCPUs (AMD EPYC, Intel Xeon).", "r²SCAN+rVV10 force constants by finite differences in the DFT code, 3 runs (2 to 23 atoms): 25 to 1,759 s each on 8 vCPUs (AMD EPYC, Intel Xeon).", "r²SCAN+rVV10 scan of a by-product's bond to the surface in the DFT code, with the learned potential PET-MAD choosing the steps (128 atoms): 257 s on 16 vCPUs (AMD EPYC)."]}